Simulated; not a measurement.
{"formula": "Ca3SnTe4", "space_group": "P4/mmm", "property": "lattice thermal conductivity", "of": {"temperature_K": 600}, "method": {"name": "the phonons' Boltzmann equation with three-phonon, four-phonon and isotope scattering, and wave-like tunnelling between branches, on forces from r²SCAN+rVV10", "program": "The DFT code, phono3py 4.13 and FourPhonon 1.3, with our own scripts for the force constants", "known_error": "In our tests near 300 K, some in PBEsol, crystals that were too anharmonic for this method or had imaginary modes came out at 0.3 to 4 times the measured value."}, "notes": ["The crystal is taken as perfectly ordered, and any mixing of its elements on one kind of site, as in a solid solution, would usually lower the conductivity, and greatly if their masses differ widely.", "An element's sites are numbered in the order in which the structure lists them.", "Wavevectors q are in the reciprocal axes of the conventional cell.", "The values leave out spin–orbit coupling.", "The remaining notes are on the crystal's structure and ground state.", "Without spin–orbit coupling, a narrow gap in r²SCAN+rVV10 of a compound of Sb, Te, Hg or Tl can be too wide as well as too narrow.", "With spin–orbit coupling a gap in r²SCAN+rVV10 is usually too narrow, so it needn't be nearer the real one than the gap without."], "caution": "Some of these results are doubtful; see the notes after them.", "structure": {"cell": {"a": 4.486, "c": 12.738}, "sites": [["Ca", "1a", 0, 0, 0], ["Ca", "2h", 0.5, 0.5, 0.2498], ["Sn", "1b", 0, 0, 0.5], ["Te", "1c", 0.5, 0.5, 0], ["Te", "1d", 0.5, 0.5, 0.5], ["Te", "2g", 0, 0, 0.2499]], "relaxed_in": "r²SCAN+rVV10", "starting_structure": "a calculated one, made by putting other elements into a structure from the Materials Project or the Crystallography Open Database and relaxing it with the learned potential PET-OMat"}, "values": {"conductivity_W_per_m_K": null}, "ground_state": {"method": "r²SCAN+rVV10", "program": "dft", "energy_above_hull_meV_per_atom": 12, "magnetic_order": "none"}, "notes_on_the_results": {"notes": ["The conductivity isn't settled, since in displacements as large as thermal motion's at 600 K the cubic forces are 32.7% of the harmonic ones, and we trust force constants of the lattice at rest only up to 30%. Its phonons' widths are on average 6.0% of their frequencies. The fitted force constants give no imaginary phonon.", "The solution itself came to 1.67 W/(m K), as a mean over directions. That and the figures below may be far off, and count as no values. In our tests, crystals that were too anharmonic mostly came out at 0.4 to 0.9 times their measured conductivities, but CuI at 4 times. The force constants were fitted to the forces in 90 randomly displaced supercells, with Born charges found by perturbation theory with r²SCAN.", "By direction, the solution came to 1.89 W/(m K) in the plane of a and b, and 1.22 along c.", "The heat capacity is 1.28 MJ/(m³ K). In displacements as large as classical thermal motion's, the cubic forces are 33% of the harmonic ones. The strongest bonds set that figure, which says little of a loosely held atom. Over all the modes, most of which carry little heat, the phonons' widths are on average 6.0% of their frequencies, and would be 2.9% without four-phonon scattering. Four-phonon collisions make 32% of the scattering of those that carry the heat.", "Half of the heat is carried by phonons below 53 cm⁻¹, and nine tenths below 94, in a spectrum that reaches 214 and whose widest gap runs from 119 to 145. Half is carried by free paths of over 7.2 nm, in modes that hold 5.0% of the heat capacity. Half is carried by phonons that are faster than 1.8 km/s, and half by those that live longer than 3.4 ps. These medians follow whichever modes still carry the heat, so more scattering can raise them.", "By frequency, in steps of 20 cm⁻¹ from zero, the shares of the heat are 15, 18, 26, 21, 12 and 3%, with 4% above 120. By branch, counted from the lowest at each wavevector, the first 6 carry 22, 17, 13, 7, 4 and 6%, and the other 18 together 30%.", "These are the 8 modes with the largest shares of the heat on this mesh of 1,445 wavevectors, each with its number of equivalent wavevectors, its frequency, speed and lifetime, and their joint share: branch 1 at q = (1/17, 0, 0), ×4, 8 cm⁻¹, 1.9 km/s, 200 ps, 3.5%; branch 2 at q = (1/17, 1/17, 0), ×4, 11 cm⁻¹, 1.8 km/s, 120 ps, 1.7%; branch 1 at q = (0, 0, 1/5), ×2, 10 cm⁻¹, 1.8 km/s, 160 ps, 1.6%; branch 2 at q = (0, 0, 1/5), ×2, 10 cm⁻¹, 1.8 km/s, 160 ps, 1.6%; branch 1 at q = (2/17, 1/17, 0), ×8, 18 cm⁻¹, 1.8 km/s, 58 ps, 1.4%; branch 3 at q = (1/17, 0, 1/5), ×8, 26 cm⁻¹, 4.0 km/s, 8.3 ps, 1.3%; branch 1 at q = (2/17, 0, 0), ×4, 16 cm⁻¹, 1.9 km/s, 64 ps, 0.9%; branch 3 at q = (1/17, 0, 0), ×4, 17 cm⁻¹, 3.8 km/s, 11 ps, 0.8%. The modes nearest Γ also stand for the longer waves that the mesh misses, so their shares, and those of the lowest frequencies, depend on the mesh. The four-phonon rates are sampled at random, so the lifetime and share of a mode that is scattered mostly that way can be far off.", "It would be 71% higher without four-phonon scattering, 1% higher with one isotope of each element, and 4% lower by relaxation times, which treat every collision as resisting the flow. The rise without four-phonon scattering is more than those collisions' share suggests, partly since it rests on modes with little other scattering, which are sampled coarsely. Tunnelling between modes gives 12% of it, or 0.20 W/(m K), which is left out of the shares of the heat above. Our own correction for the longest sound waves, which phono3py's mesh samples poorly, gives 5% of the conductivity. In grains of 100 nm, whose walls scatter every phonon, it is 1.43 W/(m K), or 86% as much. That includes 0.20 W/(m K) of tunnelling, which was calculated again with the walls' scattering added to the modes' widths. Of the heat in those grains, tunnelling aside, half is carried below 58 cm⁻¹ and nine tenths below 98, and the lowest three branches carry 46%. With tunnelling, the conductivity within such a grain is 1.64 W/(m K) along a, 1.64 along b and 1.01 along c. Tunnelling isn't calculated again for the mean values without four-phonon scattering and with one isotope of each element, but is held at 0.20 W/(m K).", "By the fitted force constants, the lowest optical mode at Γ is 34 cm⁻¹, moving the atoms mostly perpendicular to c, with 82% of its kinetic energy on Sn and 13% on Te; and the lowest mode of the waves that double the cell, at Z, is 23 cm⁻¹, moving the atoms mostly perpendicular to c, with 77% of its kinetic energy on Te (43% on Te3 and 34% on Te1) and 23% on Ca (13% on Ca2 and 10% on Ca1). Under 40 cm⁻¹ the fit can be off by tens of cm⁻¹, and can hide a weak instability. A mode can be low because its atoms are heavy, so these shares needn't show which atom is held most loosely.", "At 600 K its phonons are strongly damped. Heat then also shifts their frequencies, which is left out, and can change the value by a third or more.", "A separate calculation of its harmonic spectrum, by frozen waves, found no imaginary mode at its own wavevectors."]}, "run_times": {"this_property": ["Drawing of randomly displaced supercells: 1 s on 4 vCPUs (Intel Xeon).", "r²SCAN+rVV10 single point, 94 runs: from 8 s (24 atoms, 12 k-points) to 32 s (40 atoms, 18 k-points) on 16 vCPUs (AMD EPYC), summing to 29 min.", "r²SCAN DFPT permittivity and Born charges with their ground state (8 atoms, 144 k-points, 400-point k-mesh for the density and further k-points of its own for the field's response): 49 s on 16 vCPUs (AMD EPYC).", "phono3py and FourPhonon, phonon Boltzmann transport with three-phonon scattering and randomly sampled four-phonon processes, after a fit of force constants to given forces (8 atoms, 1,445 three-phonon q-points): 3.2 min on 16 vCPUs (AMD EPYC).", "Together these used 8.7 vCPU-hours."]}}